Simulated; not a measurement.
{"formula": "Sc2Co2Ni15", "space_group": "R-3m", "property": "magnetic ground state among collinear orders", "method": {"name": "r²SCAN", "program": "dft", "known_error": "On metals of V to Ni other than oxides and halides in our tests, it told rightly whether a magnet has a net moment or is an antiferromagnet in 82 of 96, made strong magnets' net moments 14% too large on average, and gave moments to 13 of 22 that have no magnetic order. Its competing phases and elements may have used any of our builds. Put on one zero, their energies agreed within 0.13 meV per atom in nine of ten, but about one magnetic run in fifty ended in another state."}, "notes": ["The moments are spins alone, and a site's is that within a sphere whose radius is about 0.4 of its atom's shortest bond.", "A label such as Ni1 counts that element's sites, in the structure's order.", "Moments that are too large can reverse the polarisation's sign, as they do in iron.", "r²SCAN puts the magnetic metals Cr, Fe and Co too low in energy beside many of their compounds, so one that has been made can seem unstable, most of all where that element is among its competing phases.", "In our tests r²SCAN made most magnetic metals' net moments too large, a few by over half. A weak moment can be several times too large, and even a large one may not be real."], "caution": "Some of these results are doubtful; see the notes after them.", "structure": {"cell": {"a": 8.089, "c": 11.891}, "sites": [["Sc", "6c", 0, 0, 0.3389], ["Co", "6c", 0, 0, 0.0969], ["Ni", "9d", 0.5, 0, 0.5], ["Ni", "18f", 0.3023, 0, 0], ["Ni", "18h", 0.1657, 0.8343, 0.4886]], "relaxed_in": "r²SCAN", "starting_structure": "a calculated one from the Alexandria database"}, "values": {"magnetic_order": "ferromagnetic", "kind_of_order_is_decided_in_this_method": true, "net_moment_μB_per_formula_unit": 11.14, "magnetisation_T": 0.58, "site_moments_μB": {"Sc": -0.18, "Co": 1.98, "Ni1": 0.63, "Ni2": 0.58, "Ni3": 0.6}, "spin_polarisation_at_fermi_level_percent": -68, "list_of_orders": [{"order": "parallel spins", "energy_meV_per_magnetic_atom": 0}, {"order": "spins opposed in none of the Co–Co pairs at 2.30 Å, none of the Co–Ni1 pairs at 2.48 Å, 1/3 of the Co–Co pairs at 4.96 Å and 1/4 of the Ni1–Ni1 pairs at 6.13 Å (0.7 μB on only 2/3 of the Ni)", "energy_meV_per_magnetic_atom": 20}, {"order": "spins opposed in none of the Co–Co pairs at 2.30 Å, none of the Co–Ni1 pairs at 2.48 Å, 1/3 of the Co–Co pairs at 4.96 Å and 1/3 of the Ni1–Ni1 pairs at 6.13 Å (0.7 μB on only 2/3 of the Ni)", "energy_meV_per_magnetic_atom": 24}, {"order": "spins opposed in all of the Co–Co pairs at 2.30 Å, none of the Co–Ni1 pairs at 2.48 Å, 2/3 of the Co–Co pairs at 4.96 Å and 1/3 of the Ni1–Ni1 pairs at 6.13 Å (0.7 μB on only 1/3 of the Ni)", "energy_meV_per_magnetic_atom": 46}]}, "ground_state": {"method": "r²SCAN", "program": "dft", "energy_above_hull_meV_per_atom": 46}, "notes_on_the_results": {"notes": ["By their coarse meshes of k-points, the list's energies can be several meV off.", "The polarisation is averaged over about 0.1 eV, and is negative since it favours the minority spin.", "This is the lowest state found from 11 collinear starts. The list's distances and energies, per Co or Ni atom, are from rougher runs with fewer k-points, on the structure relaxed from parallel spins. With the two compared states relaxed and with the full k-points, the best other state of short period (spins opposed in none of the Co–Co pairs at 2.30 Å, none of Co–Ni1 at 2.48 Å, 1/3 of Co–Co at 4.96 Å and 1/3 of Ni1–Ni1 at 6.13 Å) lies 23 meV per Co or Ni atom higher. An order that turns over less often, as with two layers up and two down, or unevenly, as with one spin in four, lies closer to parallel spins, at +20 meV per Co or Ni atom in the rougher runs, but isn't counted as the best other state. The list leaves out further states, from +37 up."]}}